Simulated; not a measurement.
{"formula": "MnFeAl4", "space_group": "P4/mmm", "property": "surface energy and work function", "of": {"face": "(1 0 1)", "termination": "2 Al, with MnFe at 0.98 Å beneath it as cut"}, "method": {"name": "r²SCAN on a slab", "program": "dft", "known_error": "In our r²SCAN tests on four faces of Fe and Ni, work functions were 0.25 to 1.0 eV too low, and Fe's mean surface energy matched measurement; other magnets' are untested."}, "notes": ["The slab was started in the crystal's magnetic order, and no other was tried at the face.", "The surface stress is rough: in our test on one face of a metal, it went from 0.8 to 1.9 N/m with the mesh and the thickness.", "The moments are sizes, for each element's outermost atoms, however deep those lie. Each is within a sphere whose radius is about 0.4 of its atom's shortest bond, so a change in that bond at the face changes the value by that alone.", "The cut breaks 35.8 Al–Al (2.58 to 3.03 Å), 14.3 Fe–Al (2.50 Å), 14.3 Mn–Al (2.57 to 2.58 Å) and 3.6 Mn–Mn (3.03 Å) bonds per nm², for the two new faces together.", "The slab is bare and stoichiometric. A learned potential (PET-OMat) chose its cut and starting positions, from which r²SCAN relaxed it. A reconstruction may have been missed, and no other thickness was tried.", "The remaining notes are on the crystal's structure and ground state.", "r²SCAN puts the magnetic metals Cr, Fe and Co too low in energy beside many of their compounds, so one that has been made can seem unstable, most of all where that element is among its competing phases.", "r²SCAN can give a metal moments that are too large, or that the real one lacks, and can choose the wrong order."], "structure": {"cell": {"a": 3.03, "c": 8.708}, "sites": [["Mn", "1a", 0, 0, 0], ["Fe", "1d", 0.5, 0.5, 0.5], ["Al", "2g", 0, 0, 0.3519], ["Al", "2h", 0.5, 0.5, 0.1649]], "relaxed_in": "r²SCAN", "starting_structure": "a calculated one from the Open Quantum Materials Database", "slab": {"atoms": 96, "thickness_A": 11.4, "surface_cell": {"a": 6.06, "b": 18.44, "gamma": 90.0}}}, "values": {"surface_energy_J_per_m2": 1.89, "work_function_eV": 4.33, "tensile_surface_stress_averaged_over_directions_N_per_m": 2.5, "outer_atoms_move_out_from_slab_middle_A": {"Al": 0.02}, "moment_within_spheres_of_topmost_atoms_μB": {"Fe": {"least": 1.39, "greatest": 2.21}, "Mn": 3.64}, "their_moment_within_spheres_in_the_crystal_μB": {"Fe": 0.97, "Mn": 2.89}}, "ground_state": {"method": "r²SCAN", "program": "dft", "energy_above_hull_meV_per_atom": 35, "magnetic_order": "antiferromagnetic"}, "run_times": {"this_property": ["The learned potential PET-OMat, first guess at the structure, which DFT may not use (24 atoms): 11 s on 4 vCPUs (AMD EPYC).", "The learned potential PET-OMat, screening and relaxations of candidate slabs, 4 runs: from 49 s (at most 96 atoms, 1 face) to 2.3 min (at most 96 atoms, 9 faces) on 16 vCPUs, summing to 5.7 min.", "r²SCAN relaxation in a fixed cell (24 atoms, 81 k-points, spin-polarised, cell with vacuum, 5 steps): 68 s on 4 vCPUs (AMD EPYC 9R45).", "r²SCAN single point (24 atoms, 169 k-points, spin-polarised, cell with vacuum): 79 s on 4 vCPUs (AMD EPYC 9R45).", "r²SCAN single point (24 atoms, 676 k-points, spin-polarised): 4 s on one H100 GPU.", "r²SCAN relaxation in a fixed cell, 2 runs (96 atoms, spin-polarised, cell with vacuum): 3.1 min (12 k-points, 6 steps) and 8.3 min (18 k-points, 9 steps) on 16 vCPUs (Intel Xeon).", "r²SCAN single point, 4 runs (spin-polarised): from 2.8 min (24 atoms, 621 k-points) to 5.5 min (96 atoms, 36 k-points, cell with vacuum) on 16 vCPUs (Intel Xeon), summing to 15 min.", "Together these used 8.7 vCPU-hours and 4 s of an H100.", "These runs were for 3 cuts of its faces together."]}}